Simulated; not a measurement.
{"formula": "AuPS2", "space_group": "Cm", "property": "band gap", "method": {"name": "HSE06, without phonons or spin–orbit coupling, but for the values that name the coupling", "program": "dft", "known_error": "In our tests on 27 semiconductors to which it gave under 1 eV, HSE06 missed the measured gap by 0.2 eV on average."}, "notes": ["HSE06's band edges were sought on its k-mesh, at points where the ground state's bands lie at or near their edges, and where its own levels pointed to a narrower gap. So a place that symmetry doesn't fix is usually taken from those bands, and is only rough.", "The change that spin–orbit coupling makes to the gap is from HSE06 made self-consistent with it.", "Coordinates of k are in the reciprocal axes of the conventional cell."], "values": {"band_gap_eV": 0.99, "gap_type": "indirect", "valence_top_at": "zone-boundary point k = (1, 0, 0)", "conduction_bottom_at": "near k = (0, 0.43, 0)", "least_direct_gap_eV": 1.22, "least_direct_gap_at": "near k = (0, 0.41, 0)", "band_gap_with_spin_orbit_eV": 0.97, "least_direct_gap_with_spin_orbit_eV": 1.2}, "structure": {"cell": {"a": 11.543, "b": 3.591, "c": 4.294, "beta": 103.3}, "sites": [["Au", "2a", 0, 0, 0], ["P", "2a", 0.4394, 0, 0.2854], ["S", "2a", 0.282, 0, 0.3755], ["S", "2a", 0.5781, 0, 0.7058]], "relaxed_in": "r²SCAN+rVV10", "starting_structure": "a calculated one from the Alexandria database"}, "ground_state": {"method": "r²SCAN+rVV10", "program": "dft", "energy_above_hull_meV_per_atom": 18, "band_gap_eV": 0.62, "band_gap_with_spin_orbit_eV": 0.58, "magnetic_order": "none"}, "run_times": {"this_property": ["HSE06 single point with band energies, 2 runs (4 atoms): 8 s (48 k-points, bands at 3 k-points) and 21 s (243 k-points, bands at 11 k-points) on 16 vCPUs (AMD EPYC).", "HSE06+SOC single point with band energies (4 atoms, 48 k-points, bands at 3 k-points): 24 s on 16 vCPUs (AMD EPYC).", "Together these used 14 vCPU-minutes."]}}